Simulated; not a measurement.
{"material": "amorphous Si₆₀Bi₂₅Hf₁₅ oxide", "family": "optical oxide films and glasses", "design": {"base": "Si", "second": "Bi", "second_percent": 25, "third": "Hf", "third_percent": 15, "fourth": null, "fourth_percent": 0}, "nominal_atomic_percent": {"Bi": 8.7, "Hf": 5.22, "O": 65.22, "Si": 20.87}, "method": "One cell of this glass, which learned potentials quenched from the melt and DFT then relaxed. One cell's values scatter about the glass's. Springs kept the hot anions from pairing. So fast a quench leaves more disorder than a real glass has, and the composition may really crystallise or unmix. VASP then calculated the cells in r²SCAN+rVV10 at one k-point, without spin. A cell counts as relaxed if no force is over 0.15 eV/Å. A learned potential proposes how the ions follow a strain or a field, and directions in which it slides are pinned. That can leave one cell's modulus a fifth too high. The moduli are Voigt's averages, an upper bound. Neighbours are counted within 1.32 times the cation's usual distance to its three nearest anions, and their means are over the cations. The mean bond length averages each kind of bond's median. The formation energy is from the elements' crystals and molecules, whose runs had their own cutoff and k-meshes, with no correction. The electrons' responses are plain r²SCAN's. ε∞ and the Born charges are from our DFT code, by perturbation theory on a 3×3×3 mesh, and the ions' part of κ from its r²SCAN+rVV10 forces at one k-point. For the charges and the ions' part, our DFT code first relaxed each cell's atoms and volume again, in r²SCAN+rVV10. ε∞, the other values and any relaxed structure shown are of the cells as VASP had relaxed them. The spectrum is VASP's, of independent electrons on a 2×2×2 mesh, with the empty bands raised by HSE06's shift. Tauc's line is fitted where α is 30,000 to 200,000 per cm, and no gap is given where it ends well below the cells' lowest transitions. The index is at 633 nm, from our DFT code's ε∞, with that spectrum's dispersion.", "check_against_measurements": {"summary": "Against measurements on dense films and bulk glasses of oxides and oxynitrides, this method's mean error, and its root-mean-square error in a change, were: density 1% low and 5% (45 cases); Young's modulus 18% low and 21% (29 cases); index 1% high and 3% (34 cases); dielectric constant κ 3% low and 37% (76 cases); Tauc gap 13% low and 23% (31 cases, and 1 with no value). Over amorphous materials of all sorts, they were 1% high and 2% for 50 bond lengths, and 1% high and 13% for 53 coordination numbers. No formation energy or thermal conductivity was compared. Those cases had ε∞, the Born charges and the forces from VASP, so the index and κ with our DFT code's haven't been compared with measurements.", "properties": {"density": {"bar": "met", "least_change_taken_as_resolved": "12%"}, "Young's modulus": {"bar": "missed, with an error in a change of 21% (23% among films), against a bar of 11% and 64% for predicting no change", "least_change_taken_as_resolved": "26%"}, "refractive index": {"bar": "missed, with an error in a change of 4.1% among films, against a bar of 3.5% and 19% for predicting no change", "least_change_taken_as_resolved": "7%"}, "dielectric constant κ": {"bar": "missed, with an error in a change of 37% (45% among films), against a bar of 15% and 90% for predicting no change", "least_change_taken_as_resolved": "57%"}, "Tauc gap": {"bar": "missed, with an error in a change of 23%, against a bar of 9% and 39% for predicting no change", "least_change_taken_as_resolved": "26%"}, "mean bond length": {"bar": "missed, with an error in a change of 2.7% among films, against a bar of 2% and 22% for predicting no change", "least_change_taken_as_resolved": "4%"}, "mean coordination number": {"bar": "missed, with an error in a change of 13% (15% among films), against a bar of 10% and 69% for predicting no change", "least_change_taken_as_resolved": "17%"}}}, "atoms_in_the_cell": {"Bi": 8, "Hf": 5, "O": 64, "Si": 21}, "density_g_per_cm3": 4.892, "youngs_modulus_gpa": 61.928, "mean_coordination": 4.471, "mean_bond_length_angstrom": 1.876, "formation_energy_ev_per_atom": -2.742, "static_dielectric_constant": 8.277, "refractive_index": 1.774, "tauc_gap_ev": 4.742, "bulk_modulus_gpa": 37.6, "shear_modulus_gpa": 25.266, "electronic_dielectric_constant": 3.061, "hse06_gap_between_levels_at_gamma_ev": 5.019, "failures": [], "structure_from_the_learned_potential": {"cubic_cell_side_angstrom": 11.301, "positions_angstrom": {"Bi": [[8.267, 9.099, 7.598], [0.778, 5.885, 4.909], [0.832, 10.293, 5.111], [3.87, 7.855, 6.851], [9.63, 1.882, 11.078], [7.669, 6.898, 0.333], [3.96, 10.714, 10.341], [7.32, 0.261, 2.34]], "Hf": [[3.953, 5.161, 4.328], [10.903, 7.591, 1.661], [1.98, 2.237, 3.545], [5.191, 9.095, 1.996], [5.654, 10.903, 5.441]], "O": [[7.344, 5.039, 1.184], [8.656, 10.433, 3.447], [1.633, 4.284, 1.482], [3.054, 6.358, 3.038], [7.618, 5.719, 3.783], [3.995, 1.468, 10.475], [2.698, 0.184, 3.548], [1.992, 4.254, 4.325], [4.711, 1.156, 6.323], [0.936, 5.648, 10.688], [2.667, 7.693, 9.687], [6.452, 3.367, 8.021], [4.386, 3.851, 6.318], [4.264, 10.972, 1.234], [0.325, 2.788, 7.821], [11.186, 0.525, 10.906], [6.84, 1.169, 4.479], [7.744, 8.184, 4.807], [1.78, 10.61, 0.983], [6.232, 7.574, 2.702], [3.899, 3.463, 8.779], [0.054, 7.456, 9.058], [5.922, 10.701, 9.79], [7.981, 0.427, 11.206], [1.991, 7.555, 0.963], [1.102, 9.776, 9.853], [2.286, 1.352, 8.545], [0.493, 0.282, 6.784], [3.902, 2.703, 4.181], [5.838, 10.3, 3.473], [2.777, 6.371, 5.728], [9.399, 8.007, 2.788], [10.45, 3.736, 0.618], [7.196, 6.085, 9.799], [3.399, 5.569, 11.177], [4.491, 8.036, 0.281], [7.532, 3.202, 3.018], [9.113, 3.275, 7.606], [6.811, 9.684, 0.782], [10.974, 5.662, 2.464], [9.935, 6.66, 11.18], [0.93, 8.063, 3.168], [2.243, 2.077, 6.01], [2.019, 3.286, 10.412], [11.286, 3.065, 3.03], [2.46, 1.753, 1.71], [5.345, 4.696, 2.999], [9.563, 1.319, 1.959], [10.939, 4.858, 6.37], [1.82, 8.719, 7.452], [0.257, 0.842, 3.911], [8.21, 9.468, 9.719], [4.229, 9.57, 5.754], [10.417, 4.97, 8.983], [3.4, 8.94, 2.827], [7.389, 3.523, 5.631], [10.209, 9.235, 5.119], [5.205, 5.658, 8.086], [5.415, 6.617, 5.054], [7.723, 5.53, 7.296], [10.867, 9.297, 0.65], [7.04, 10.463, 6.718], [6.571, 7.859, 7.846], [9.311, 2.069, 4.526]], "Si": [[7.739, 2.489, 4.467], [5.003, 4.073, 7.842], [7.261, 10.4, 10.643], [9.005, 8.986, 4.041], [3.191, 7.196, 11.15], [6.724, 7.032, 4.162], [2.056, 4.641, 11.265], [2.408, 7.739, 2.577], [0.024, 4.234, 1.828], [3.873, 2.36, 5.757], [3.041, 2.366, 9.582], [6.923, 4.687, 2.703], [1.271, 1.584, 7.29], [10.317, 1.725, 3.319], [10.574, 4.013, 7.664], [2.823, 0.168, 1.917], [1.366, 8.435, 8.968], [10.91, 6.159, 9.948], [6.704, 6.327, 8.303], [7.719, 3.912, 7.148], [0.505, 10.396, 11.264]]}}, "structure_relaxed_by_dft": {"cubic_cell_side_angstrom": 11.235, "positions_angstrom": {"Bi": [[8.277, 9.041, 7.525], [0.748, 5.894, 4.914], [0.89, 10.178, 5.09], [3.884, 7.812, 6.832], [9.585, 1.919, 10.991], [7.64, 6.929, 0.347], [3.93, 10.62, 10.255], [7.265, 0.288, 2.269]], "Hf": [[3.92, 5.122, 4.319], [10.826, 7.58, 1.652], [1.944, 2.231, 3.532], [5.174, 9.041, 1.972], [5.654, 10.851, 5.404]], "O": [[7.32, 5.045, 1.166], [8.619, 10.424, 3.437], [1.608, 4.26, 1.516], [3.01, 6.327, 3.034], [7.598, 5.692, 3.789], [4.061, 1.456, 10.395], [2.692, 0.173, 3.537], [1.952, 4.233, 4.321], [4.703, 1.16, 6.302], [0.946, 5.585, 10.608], [2.633, 7.622, 9.601], [6.379, 3.34, 7.99], [4.352, 3.852, 6.275], [4.278, 10.912, 1.22], [0.329, 2.745, 7.806], [11.161, 0.568, 10.79], [6.742, 1.185, 4.407], [7.694, 8.165, 4.807], [1.816, 10.555, 0.917], [6.205, 7.521, 2.691], [3.807, 3.474, 8.718], [0.024, 7.371, 8.976], [5.896, 10.546, 9.663], [7.91, 0.467, 11.062], [1.95, 7.513, 0.95], [1.063, 9.698, 9.765], [2.295, 1.296, 8.513], [0.494, 0.239, 6.758], [3.874, 2.699, 4.147], [5.825, 10.222, 3.45], [2.775, 6.317, 5.728], [9.301, 7.986, 2.755], [10.345, 3.785, 0.646], [7.189, 6.086, 9.742], [3.386, 5.517, 11.131], [4.457, 7.995, 0.254], [7.526, 3.196, 2.979], [9.037, 3.192, 7.573], [6.794, 9.633, 0.76], [10.919, 5.668, 2.519], [9.903, 6.634, 11.146], [0.912, 8.063, 3.169], [2.228, 2.052, 5.981], [2.008, 3.199, 10.415], [11.187, 3.041, 3.034], [2.46, 1.748, 1.699], [5.327, 4.678, 2.996], [9.508, 1.295, 1.92], [10.836, 4.824, 6.359], [1.777, 8.647, 7.358], [0.264, 0.805, 3.875], [8.224, 9.373, 9.67], [4.2, 9.547, 5.727], [10.31, 4.883, 8.975], [3.379, 8.909, 2.796], [7.316, 3.497, 5.594], [10.161, 9.163, 5.104], [5.168, 5.65, 8.063], [5.379, 6.588, 5.057], [7.687, 5.484, 7.253], [10.786, 9.302, 0.672], [7.059, 10.456, 6.679], [6.539, 7.828, 7.748], [9.24, 2.012, 4.515]], "Si": [[7.682, 2.474, 4.429], [4.943, 4.069, 7.81], [7.241, 10.33, 10.535], [8.949, 8.967, 4.023], [3.156, 7.14, 11.072], [6.692, 6.998, 4.165], [2.047, 4.579, 11.226], [2.381, 7.709, 2.564], [11.234, 4.235, 1.867], [3.854, 2.35, 5.722], [3.04, 2.325, 9.546], [6.905, 4.681, 2.682], [1.269, 1.54, 7.265], [10.246, 1.674, 3.303], [10.49, 3.951, 7.639], [2.831, 0.164, 1.901], [1.329, 8.361, 8.878], [10.836, 6.088, 9.901], [6.68, 6.309, 8.25], [7.655, 3.865, 7.114], [0.504, 10.361, 11.17]]}}, "run_times": ["r²SCAN response to a field in our DFT code, 8 runs (98 to 103 atoms): 34 to 45 s each on one H100.", "r²SCAN+rVV10 relaxation in our DFT code, 4 runs (98 to 103 atoms): 50 to 147 s each on 8 vCPUs (AMD EPYC, Intel Xeon).", "r²SCAN+rVV10 force constants in our DFT code, along moves proposed by the learned potential PET-MAD-S 1.6, 4 runs (98 to 103 atoms): 140 to 229 s each on 8 vCPUs (AMD EPYC)."]}